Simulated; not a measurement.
{"formula": "LaPdCuIn", "space_group": "R3m", "property": "relaxed structure and formation energy", "method": {"name": "r²SCAN", "program": "dft", "known_error": "On alloys and other crystals with few anions or none in our tests, it missed measured formation enthalpies by 0.05 eV per atom and volumes by 1.5% on average. Its competing phases and elements may have used any of our builds. Put on one zero, their energies agreed within 0.13 meV per atom in nine of ten, but about one magnetic run in fifty ended in another state."}, "notes": ["A learned potential took the relaxation's first steps, and DFT finished it. No distortion of lower symmetry was looked for, except any that an order of spins or orbitals brings, so the crystal may be unstable against one.", "The hull is built from a list of measured and predicted phases of these elements, in the same method. Most of those were relaxed by a learned potential and then loosely by DFT, which in a few left the potential's cell as it was.", "In our tests the cohesive energies of 22 transition metals missed by 0.4 eV per atom on average, and a compound carries its elements' errors in proportion.", "The states at the Fermi level are averaged over about 0.1 eV.", "The formation energy is relative to double hcp La, fcc Pd (ferromagnetic in r²SCAN, unlike the real metal; the moments lower that metal by about 10 meV per Pd atom), fcc Cu and tetragonal In.", "Our list of phases has no other structure of this formula, so none was compared."], "structure": {"cell": {"a": 4.617, "c": 14.227}, "sites": [["La", "3a", 0, 0, 0], ["Pd", "3a", 0, 0, 0.2097], ["Cu", "3a", 0, 0, 0.7952], ["In", "3a", 0, 0, 0.4936]], "relaxed_in": "r²SCAN", "before_relaxation": {"source": "a calculated one from the Alexandria database", "space_group": "R3m", "cell": {"a": 4.676, "c": 14.028}, "sites": [["La", "3a", 0, 0, 0], ["Pd", "3a", 0, 0, 0.2141], ["Cu", "3a", 0, 0, 0.7908], ["In", "3a", 0, 0, 0.4953]]}}, "values": {"formation_energy_eV_per_atom": -0.553, "energy_above_hull_meV_per_atom": 112, "cohesive_energy_eV_per_atom": 4.13, "band_gap_eV": 0.0, "states_at_fermi_level_per_eV_per_atom": 0.79, "unenhanced_sommerfeld_coefficient_mJ_per_K2_per_mol_of_atoms": 1.86, "density_g_per_cm3": 8.04, "volume_Å3_per_atom": 21.88, "magnetic_order": "none", "dimensions_of_bonding": 3, "is_polar": true, "nearest_neighbours_Å": {"Cu–In": 2.7, "Pd–In": 2.76, "La–Cu": 2.91}, "neighbours": {"La": "4 Cu (1 at 2.91 and 3 at 3.23 Å), 4 Pd (1 at 2.98 and 3 at 3.19 Å) and 6 In (3 at 3.51 and 3 at 3.63 Å)", "Pd": "3 In at 2.76 Å, 3 Cu at 2.90 Å and 4 La (1 at 2.98 and 3 at 3.19 Å)", "Cu": "3 In at 2.70 Å, 3 Pd at 2.90 Å and 4 La (1 at 2.91 and 3 at 3.23 Å)", "In": "3 Cu at 2.70 Å, 3 Pd at 2.76 Å and 6 La (3 at 3.51 and 3 at 3.63 Å)"}, "lowest_mixture_of_other_formulas": [{"formula": "LaPdIn", "space_group": "P-62m", "share_of_atoms": 0.75, "formation_energy_eV_per_atom": -0.886, "structure_is_from": "OQMD"}, {"formula": "Cu", "share_of_atoms": 0.25}], "energy_above_that_mixture_meV_per_atom": 112}, "notes_on_the_results": {"notes": ["No lower state came from starting with parallel or opposed spins."]}, "run_times": {"relaxation_and_ground_state": ["The learned potential PET-MAD, first guess at the structure, which DFT may not use (4 atoms): 10 s on 4 vCPUs (Intel Xeon).", "r²SCAN single point, 8 runs: from 12 s (4 atoms, 432 k-points, light settings) to 49 s (8 atoms, 256 k-points, spin-polarised, light settings) on 4 vCPUs (Intel Xeon), summing to 3.3 min.", "r²SCAN single point, 2 runs (8 atoms, spin-polarised, light settings): 15 s (216 k-points) and 32 s (256 k-points) on 16 vCPUs (Intel Xeon).", "r²SCAN relaxation (4 atoms, 448 k-points, 6 steps): 22 s on 4 vCPUs (Intel Xeon).", "r²SCAN relaxation (4 atoms, 2,700 k-points, 5 steps): 31 s on 16 vCPUs (Intel Xeon).", "r²SCAN single point with band energies (4 atoms, 675 k-points, bands at 288 k-points): 33 s on 4 vCPUs (Intel Xeon).", "Together these used 38 vCPU-minutes."]}}